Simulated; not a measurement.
{"formula": "TiS2", "space_group": "P-3m1", "property": "relaxed structure and ground state", "method": {"name": "rev-vdW-DF2", "program": "VASP 6.6.1", "in_general": "The crystal is relaxed with density functional theory in VASP, a plane-wave PAW code, using rev-vdW-DF2, a nonlocal van der Waals functional, with spin. DFT starts from a learned potential's guess (PET-MAD or PET-OMat) where that lies near the starting structure, and from the starting structure too where the guess goes far. A few collinear magnetic orders are tried wherever a moment survives, and the relaxation keeps the starting symmetry unless such an order lowers it. All this is at 0 K, for perfectly ordered crystals, without zero-point energy, spin–orbit coupling or a Hubbard U. VASP gives the energies, forces and stresses, and our own optimiser moves the atoms and the cell, with the stress corrected for the finite cutoff."}, "values": {"volume_Å3_per_atom": 18.81, "density_g_per_cm3": 3.3, "formation_energy_eV_per_atom": -1.396, "band_gap_eV": 0.0, "magnetic_order": "none"}, "structure": {"cell": {"a": 3.391, "c": 5.666}, "sites": [["Ti", "1a", 0, 0, 0], ["S", "2d", "1/3", "2/3", 0.2512]], "relaxed_in": "rev-vdW-DF2", "starting_structure": "a measured one from the Crystallography Open Database", "before_relaxation": {"space_group": "P-3m1", "cell": {"a": 3.412, "c": 5.695}, "sites": [["Ti", "1a", 0, 0, 0], ["S", "2d", "1/3", "2/3", 0.25]]}}, "measured": ["Measured at an unlisted temperature: a = 3.412 Å and c = 5.695 Å (Ehrlich, Zeitschrift für anorganische und allgemeine Chemie 260, 1, 1949; COD 1537865). The relaxed volume is 1.7% smaller. In the measured cell, the relaxed fractional coordinates put every atom within 0.01 Å of its measured place."], "notes_on_the_results": {"notes": ["Relaxed TiS₂: space group P-3m1, 3 atoms in the primitive cell, 18.81 Å³ per atom, 3.30 g/cm³", "Neighbours: Ti has 6 S at 2.42 Å [TiS₆ octahedron]. S has 3 Ti at 2.42 Å. The shortest Ti–Ti distance is 3.39 Å.", "The strongest bonds, judged by their lengths, form layers, and the shortest contact between those is S–S at 3.43 Å.", "Formation energy: −1.396 eV per atom, from ω-Ti (space group P6/mmm; rev-vdW-DF2 puts this form 11 meV per atom lower than hcp Ti) and orthorhombic S₈ (space group Fddd).", "Magnetism: no moments. No lower state came from starting with parallel spins.", "Band gap (rev-vdW-DF2): none, as the valence and conduction bands overlap, by at least 0.20 eV. The density of states at the Fermi level, averaged over about 0.1 eV, is 0.14 per eV per atom."]}, "run_times": {"this_calculation": ["VASP, rev-vdW-DF2 single point, 3 runs (3 atoms, light settings): from 17 s (450 k-points) to 32 s (450 k-points, spin-polarised) on 16 vCPUs (AMD EPYC), summing to 71 s.", "The learned potential PET-OMat, finite-difference Hessian to precondition DFT's relaxation, 3 runs (3 atoms): 7 to 8 s each on 4 vCPUs (Intel Xeon), summing to 23 s.", "VASP, rev-vdW-DF2 relaxation, 3 runs (3 atoms): from 52 s (450 k-points, 3 steps) to 1.9 min (2,304 k-points, 4 steps) on 16 vCPUs (AMD EPYC), summing to 4.1 min.", "VASP, rev-vdW-DF2 single point with band energies (3 atoms, 972 k-points, bands at 1,050 k-points): 87 s on 16 vCPUs (AMD EPYC).", "Together these used 1.8 vCPU-hours."]}}